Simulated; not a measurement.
{"formula": "RbLiZrTe3", "space_group": "P2_1/m", "property": "relaxed structure and formation energy", "method": {"name": "r²SCAN+rVV10", "program": "dft"}, "notes": ["A learned potential took the relaxation's first steps, and DFT finished it. No distortion of lower symmetry was looked for, except any that an order of spins or orbitals brings, so the crystal may be unstable against one.", "The values with spin–orbit coupling rest on a further run, with no atom moved. All the others leave it out.", "The hull is built from a list of measured and predicted phases of these elements, in the same method. Most of those were relaxed by a learned potential and then loosely by DFT, which in a few left the potential's cell as it was.", "In our tests the cohesive energies of 22 transition metals missed by 0.4 eV per atom on average, and a compound carries its elements' errors in proportion.", "A label such as Te1 counts that element's sites, in the structure's order.", "The formation energy is relative to bcc Rb, bcc Li, ω-Zr (lower in r²SCAN+rVV10 than its usual form) and trigonal Te.", "Without spin–orbit coupling, a narrow gap in r²SCAN+rVV10 of a compound of Sb, Te, Hg or Tl can be too wide as well as too narrow.", "With spin–orbit coupling a gap in r²SCAN+rVV10 is usually too narrow, so it needn't be nearer the real one than the gap without."], "caution": "Some of these results are doubtful; see the notes after them.", "values": {"formation_energy_eV_per_atom": -1.18, "energy_above_hull_meV_per_atom": 0, "cohesive_energy_eV_per_atom": 3.84, "band_gap_eV": 0.64, "gap_is_direct": true, "least_direct_gap_eV": 0.64, "density_g_per_cm3": 4.78, "volume_Å3_per_atom": 32.8, "magnetic_order": "none", "formation_energy_with_spin_orbit_eV_per_atom": -1.174, "band_gap_with_spin_orbit_eV": 0.39, "least_direct_gap_with_spin_orbit_eV": 0.39, "dimensions_of_bonding": 3, "is_polar": false, "nearest_neighbours_Å": {"Li–Te": 2.72, "Zr–Te": 2.83, "Rb–Te": 3.61}, "neighbours": {"Rb": "7 Te at 3.61 to 3.83 Å", "Li": "4 Te (2 at 2.72, 1 at 2.73 and 1 at 2.81 Å) [LiTe₄ tetrahedron, angles 103 to 114°]", "Zr": "6 Te at 2.83 to 2.98 Å [ZrTe₆ octahedron, angles 84 to 99°]", "Te1": "1 Li at 2.73 Å, 2 Zr at 2.93 Å and 3 Rb (2 at 3.73 and 1 at 3.83 Å)", "Te2": "3 Zr (2 at 2.96 and 1 at 2.98 Å) and 2 Rb at 3.61 Å", "Te3": "3 Li (2 at 2.72 and 1 at 2.81 Å), 1 Zr at 2.83 Å and 2 Rb at 3.67 Å"}, "shortest_distances_of_other_pairs_Å": {"Li–Li": 3.02, "Li–Zr": 3.47}, "lowest_mixture_of_other_formulas": [{"formula": "Rb2ZrTe3", "space_group": "P2_1/c", "share_of_atoms": 0.5, "formation_energy_eV_per_atom": -1.218, "structure_is_from": "the Materials Project"}, {"formula": "Li2Te", "space_group": "Fm-3m", "share_of_atoms": 0.25, "formation_energy_eV_per_atom": -1.178, "structure_is_from": "the Materials Project"}, {"formula": "ZrTe2", "space_group": "P-3m1", "share_of_atoms": 0.25, "formation_energy_eV_per_atom": -1.057, "structure_is_from": "the Materials Project"}], "energy_above_that_mixture_meV_per_atom": -12}, "structure": {"cell": {"a": 9.44, "b": 4.264, "c": 10.394, "beta": 109.81}, "sites": [["Rb", "2e", 0.2247, 0.25, 0.2653], ["Li", "2e", 0.0767, 0.25, 0.6026], ["Zr", "2e", 0.684, 0.25, 0.1568], ["Te", "2e", 0.118, 0.25, 0.8752], ["Te", "2e", 0.5365, 0.25, 0.8537], ["Te", "2e", 0.7694, 0.25, 0.4451]], "relaxed_in": "r²SCAN+rVV10", "before_relaxation": {"source": "a calculated one from the Alexandria database", "space_group": "P2_1/m", "cell": {"a": 9.719, "b": 4.285, "c": 10.586, "beta": 110.92}, "sites": [["Rb", "2e", 0.2215, 0.25, 0.2612], ["Li", "2e", 0.0781, 0.25, 0.6031], ["Zr", "2e", 0.682, 0.25, 0.16], ["Te", "2e", 0.1256, 0.25, 0.8735], ["Te", "2e", 0.5351, 0.25, 0.8557], ["Te", "2e", 0.7729, 0.25, 0.4463]]}}, "notes_on_the_results": {"notes": ["With a gap as narrow as this crystal's, r²SCAN+rVV10 can put the wrong valley lowest, as it does in Ge.", "Through its 4 Te, Li shares edges with 2 Li and 2 Zr, and corners with 2 Li (Li–Te–Li 103°) and 1 Zr. Through its 6 Te, Zr shares edges with 2 Li and 4 Zr, and a corner with 1 Li. That count leaves out Rb.", "Another structure of this formula, one from OQMD in space group Pnma, lies 1 meV per atom below the crystal, which counts as a tie, and has nearly the same volume.", "No moments survive from a start with parallel spins.", "The band gap is direct, at Γ. The conduction bands are as low at the zone-boundary point k = (0, 0, 0.5), to within 0.01 eV. Here k is in the reciprocal axes of the conventional cell."], "on_the_method": {"known_error": "On compounds with a large volume per atom in our tests, it missed measured formation enthalpies by 0.06 eV per atom and volumes by 1.7% on average. Its competing phases and elements may have used any of our builds. Put on one zero, their energies agreed within 0.13 meV per atom in nine of ten, but about one magnetic run in fifty ended in another state."}}, "run_times": {"relaxation_and_ground_state": ["The learned potential PET-MAD, first guess at the structure, which DFT may not use (12 atoms): 15 s on 4 vCPUs (AMD EPYC).", "r²SCAN+rVV10 single point, 2 runs (12 atoms): 19 s (36 k-points) and 29 s (24 k-points, spin-polarised) on 4 vCPUs (Intel Xeon).", "r²SCAN+rVV10 single point, 2 runs (12 atoms): 5 s (120 k-points) and 27 s (128 k-points) on 16 vCPUs (AMD EPYC).", "r²SCAN+rVV10 relaxation (12 atoms, 48 k-points, 7 steps): 18 s on 16 vCPUs (Intel Xeon).", "r²SCAN+rVV10 single point with band energies, 2 runs (12 atoms, 60 k-points): 6 s (bands at 33 k-points) and 8 s (bands at 120 k-points) on 16 vCPUs (AMD EPYC).", "r²SCAN+rVV10+SOC single point with band energies, 2 runs (12 atoms, 36 k-points): 9 s (bands at 13 k-points) and 18 s (with a search for the band edges over many further k-points) on 16 vCPUs (AMD EPYC).", "Together these used 28 vCPU-minutes."]}}